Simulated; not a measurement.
{"material": "amorphous Ta₀.₉Sm₀.₁O₂.₄ on monolayer WS₂", "family": "amorphous insulators on monolayer channels", "design": {"channel": "WS2", "host": "Ta", "guest": "Sm", "share": 0.1, "nitrogen": 0}, "what": "one periodic stack of amorphous Ta₀.₉Sm₀.₁O₂.₄ and monolayer WS₂, with two interfaces", "formula": "Sm3Ta27W12H8O76S24", "method": "A stack is periodic, with one perfect trigonal prismatic sheet of 12 formula units between the two faces of a film of the insulator. The film was melted and quenched alone by the learned potential PET-MAD, with every mass set to 25 u, and four hydrogens on each face, which extra anions balance (two H₂O in an oxide). Restraints kept it within 21 Å, the anions apart, and each hydrogen on an anion near its face. That potential, with D3's dispersion, laid the sheet on the film and set the stack's height. Then r²SCAN+rVV10 relaxed its atoms for up to about eight steps at Γ, and r²SCAN at one other k-point lined up the sheet and the film's middle by the potentials at their atoms. The insulator's edges are medians over 6 cells of the glass alone, which PET-MAD quenched and r²SCAN relaxed. They are from PBE0 with 1/ε∞ of exact exchange, in one snapshot of PET-MAD's zero-point and 300 K vibrations. The sheet is cut from the 2H crystal, as r²SCAN+rVV10 relaxes that. Its edges are the free sheet's in HSE06, each moved as spin–orbit coupling moves r²SCAN's. The code is our DFT code, but for the crystal, the spin–orbit shifts and the glass's ε∞, which are VASP's.", "check_against_measurements": {"summary": "This method failed its check, against 20 barriers for holes by photoemission on MoS₂ and WS₂ of one or more layers. A change of insulator was 1.31 eV off (root mean square), where 0.5 was allowed and predicting no change gives 1.28. The values were 1.0 eV off, and the worst, one each of TiO₂ and ZnO, 2.5 eV. Three changes of channel on silica were 0.95 eV off, against 0.57. Six conduction edges by internal photoemission were from 0.4 eV too low to 1.4 eV too high. These figures are from before hydrogen was tethered to the anions in the melt. The channel's gap, which the barrier for electrons subtracts, is unchecked, as are the density, the permittivity and the bonds.", "properties": {}}, "known_limit": "Where our DFT code holds a lanthanide's 4f shell in the core, it uses pslibrary's PAW files with an added f projector. That projector was set by agreement with VASP, so a repeat in VASP isn't wholly independent.", "caveats": ["The barriers rest on the dipoles of the film's faces, which the potential and the assumed amount of hydrogen set, and the standard errors leave that out. The potential feels no long-range field, and nothing keeps a film unpolarised. So a stack's barriers are for the film's middle, between faces whose own can differ by 2 eV. An insulator that is grown on a sheet may meet it quite differently, and its screening of the sheet's gap isn't included.", "A stack has a gap if r²SCAN gives it over 0.3 eV at its one k-point. The others are averaged in, and the mean is unsound if they are the majority.", "The learned potential treated Sm as Y. DFT has Sm with its 4f shell in the core, so the edges leave out any 4f levels.", "By our own rule, a cell is partly crystallised if its cations' strongest Bragg peak is over half a perfect crystal's. Glassy ones have 0.15 to 0.4 of it, and some lie between.", "The hybrid's gaps of these glasses can miss those of real films by about 2 eV either way. Silica's is 9.9 eV against a measured 8.9 (Afanas'ev and Stesmans, 2000).", "The quick quench leaves defects in some films, such as molecules of water, or silicon with under four anions."], "this_stack": {"electron_barrier_ev": 1.031, "hole_barrier_ev": 2.554, "r2scan_gap_at_one_k_point_ev": 2.506}, "mean_of_all_stacks": {"electron_barrier_ev": 0.81, "hole_barrier_ev": 2.774, "percent_with_a_gap": 100.0}, "partly_crystallised": false, "strongest_bragg_peak_of_the_cations": 0.274, "closest_pair_across_without_hydrogen": {"atoms": "S–O", "angstrom": 3.1}, "hydrogens_on_no_anion": 0, "quench_ps": 13.8, "structure_from_learned_potential": {"lattice_angstrom": [[10.97, 0.0, 0.0], [-5.485, 9.5, 0.0], [0.0, 0.0, 25.318]], "sites_fractional": [["W", 0.1734, 0.6531, 0.0549], ["S", 0.8405, 0.3178, 0.9946], ["S", 0.8393, 0.3185, 0.1167], ["W", 0.34, 0.986, 0.055], ["S", 0.0064, 0.6518, 0.9934], ["S", 0.0069, 0.6524, 0.1168], ["W", 0.1734, 0.1526, 0.055], ["S", 0.8405, 0.8195, 0.9931], ["S", 0.8402, 0.8194, 0.1165], ["W", 0.3411, 0.4859, 0.0546], ["S", 0.0067, 0.1528, 0.9934], ["S", 0.0065, 0.1525, 0.1168], ["W", 0.5067, 0.819, 0.0549], ["S", 0.1728, 0.4857, 0.9934], ["S", 0.175, 0.4867, 0.1157], ["W", 0.5063, 0.3189, 0.0549], ["S", 0.1734, 0.9858, 0.9932], ["S", 0.1732, 0.9859, 0.1167], ["W", 0.6738, 0.6529, 0.0548], ["S", 0.3399, 0.3188, 0.9931], ["S", 0.3401, 0.3197, 0.1166], ["W", 0.8404, 0.9857, 0.0549], ["S", 0.5072, 0.653, 0.993], ["S", 0.5071, 0.6528, 0.1165], ["W", 0.6726, 0.1516, 0.0551], ["S", 0.3398, 0.8191, 0.9934], ["S", 0.3398, 0.8192, 0.1166], ["W", 0.8403, 0.4858, 0.0555], ["S", 0.5073, 0.1527, 0.9933], ["S", 0.5068, 0.1529, 0.1167], ["W", 0.0066, 0.8189, 0.0549], ["S", 0.6738, 0.4855, 0.9935], ["S", 0.6734, 0.4861, 0.1166], ["W", 0.0071, 0.3185, 0.0554], ["S", 0.6736, 0.9859, 0.9933], ["S", 0.6738, 0.9861, 0.1166], ["O", 0.5959, 0.5205, 0.3497], ["O", 0.1562, 0.1685, 0.5115], ["O", 0.558, 0.2372, 0.4712], ["O", 0.4048, 0.3113, 0.5502], ["O", 0.4972, 0.9408, 0.3827], ["Ta", 0.3765, 0.9987, 0.7662], ["O", 0.8038, 0.3376, 0.2966], ["O", 0.6795, 0.4954, 0.5886], ["O", 0.118, 0.4901, 0.7689], ["O", 0.8064, 0.4605, 0.6814], ["Ta", 0.933, 0.6236, 0.4993], ["Ta", 0.4752, 0.0901, 0.4129], ["O", 0.6063, 0.7327, 0.732], ["O", 0.1804, 0.5526, 0.6704], ["O", 0.2337, 0.312, 0.751], ["Ta", 0.123, 0.9413, 0.3818], ["O", 0.3998, 0.3864, 0.45], ["Ta", 0.1197, 0.1932, 0.315], ["O", 0.5865, 0.6481, 0.4321], ["O", 0.668, 0.2303, 0.3884], ["O", 0.7958, 0.1599, 0.8745], ["O", 0.1566, 0.3894, 0.5636], ["O", 0.9414, 0.7867, 0.5322], ["O", 0.1312, 0.0309, 0.3081], ["O", 0.6977, 0.3247, 0.7911], ["O", 0.5058, 0.9357, 0.5508], ["O", 0.9664, 0.6089, 0.7927], ["Ta", 0.5816, 0.3284, 0.5433], ["O", 0.1464, 0.787, 0.3757], ["Sm", 0.1669, 0.6064, 0.4089], ["O", 0.5138, 0.0013, 0.8147], ["O", 0.8964, 0.0401, 0.5051], ["Ta", 0.024, 0.181, 0.4541], ["O", 0.2728, 0.7051, 0.5807], ["Ta", 0.3137, 0.2478, 0.6902], ["O", 0.2917, 0.34, 0.3439], ["O", 0.1068, 0.9459, 0.4573], ["Ta", 0.3284, 0.8213, 0.5159], ["O", 0.0806, 0.1228, 0.3952], ["O", 0.6348, 0.1808, 0.6917], ["O", 0.4601, 0.6303, 0.6411], ["O", 0.3637, 0.7228, 0.7707], ["O", 0.2532, 0.3629, 0.6538], ["Ta", 0.5451, 0.8056, 0.4101], ["O", 0.0359, 0.9826, 0.6054], ["Ta", 0.2785, 0.5453, 0.6054], ["O", 0.1286, 0.7021, 0.4875], ["O", 0.3783, 0.6214, 0.3761], ["O", 0.3346, 0.1347, 0.6423], ["O", 0.7477, 0.1805, 0.5076], ["O", 0.6916, 0.5378, 0.762], ["Ta", 0.1353, 0.387, 0.7165], ["O", 0.7686, 0.4343, 0.5064], ["O", 0.9276, 0.8439, 0.3667], ["O", 0.8985, 0.837, 0.7518], ["O", 0.8937, 0.2236, 0.4265], ["Ta", 0.9884, 0.3616, 0.2856], ["O", 0.161, 0.3778, 0.4581], ["O", 0.9531, 0.2621, 0.6917], ["O", 0.3389, 0.9023, 0.7032], ["O", 0.4055, 0.5597, 0.544], ["Ta", 0.4305, 0.4815, 0.3863], ["Ta", 0.7491, 0.6896, 0.384], ["O", 0.8279, 0.6529, 0.4437], ["Ta", 0.7695, 0.1108, 0.6751], ["Ta", 0.7305, 0.73, 0.7826], ["O", 0.8248, 0.4305, 0.8884], ["O", 0.1329, 0.0623, 0.7082], ["Sm", 0.1382, 0.6888, 0.734], ["Ta", 0.7783, 0.303, 0.4511], ["Ta", 0.695, 0.0271, 0.8218], ["O", 0.1286, 0.3029, 0.2564], ["O", 0.8494, 0.5982, 0.3344], ["Ta", 0.0997, 0.9718, 0.5345], ["O", 0.2088, 0.8823, 0.7933], ["O", 0.6859, 0.8248, 0.3623], ["O", 0.5846, 0.9273, 0.6653], ["O", 0.7595, 0.6508, 0.8498], ["O", 0.7843, 0.1216, 0.6025], ["O", 0.4204, 0.1861, 0.75], ["O", 0.9552, 0.5841, 0.5753], ["Ta", 0.636, 0.3444, 0.7225], ["O", 0.9447, 0.4858, 0.4402], ["Ta", 0.2972, 0.382, 0.5148], ["O", 0.5782, 0.202, 0.5874], ["Ta", 0.8456, 0.5961, 0.629], ["O", 0.0925, 0.4967, 0.3333], ["O", 0.2447, 0.939, 0.5561], ["Ta", 0.982, 0.9159, 0.6761], ["O", 0.018, 0.7548, 0.6711], ["Sm", 0.4276, 0.0053, 0.625], ["Ta", 0.72, 0.0031, 0.5362], ["Ta", 0.6345, 0.7838, 0.6523], ["O", 0.6868, 0.8477, 0.5809], ["O", 0.643, 0.9122, 0.468], ["O", 0.7819, 0.7268, 0.6501], ["O", 0.3679, 0.726, 0.4628], ["O", 0.7702, 0.0882, 0.7584], ["O", 0.3334, 0.0961, 0.378], ["O", 0.8334, 0.9694, 0.6774], ["Ta", 0.8007, 0.5121, 0.8244], ["O", 0.6995, 0.8607, 0.8299], ["O", 0.0091, 0.453, 0.2192], ["O", 0.9445, 0.1873, 0.3236], ["O", 0.3683, 0.9697, 0.4669], ["O", 0.512, 0.3906, 0.6884], ["H", 0.0797, 0.4618, 0.1943], ["H", 0.8146, 0.5016, 0.3213], ["H", 0.9515, 0.6467, 0.3364], ["H", 0.7422, 0.2771, 0.3248], ["H", 0.8155, 0.2569, 0.8797], ["H", 0.3184, 0.6341, 0.7897], ["H", 0.7919, 0.4362, 0.9231], ["H", 0.4442, 0.7266, 0.752]]}, "structure_after_r2scan": {"lattice_angstrom": [[10.97, 0.0, 0.0], [-5.485, 9.5, 0.0], [0.0, 0.0, 25.318]], "sites_fractional": [["W", 0.1699, 0.6206, 0.0545], ["S", 0.8369, 0.286, 0.9937], ["S", 0.8357, 0.2856, 0.1169], ["W", 0.3366, 0.9535, 0.0546], ["S", 0.0031, 0.6202, 0.9928], ["S", 0.0036, 0.6214, 0.1167], ["W", 0.1699, 0.1202, 0.0548], ["S", 0.8367, 0.7871, 0.9926], ["S", 0.8371, 0.7874, 0.1168], ["W", 0.3379, 0.4536, 0.0545], ["S", 0.0033, 0.1202, 0.9927], ["S", 0.0032, 0.1198, 0.117], ["W", 0.5031, 0.7865, 0.0546], ["S", 0.17, 0.4532, 0.9928], ["S", 0.1715, 0.4539, 0.1158], ["W", 0.5028, 0.286, 0.0551], ["S", 0.17, 0.9537, 0.9926], ["S", 0.17, 0.9535, 0.1167], ["W", 0.6704, 0.6212, 0.0549], ["S", 0.3369, 0.2864, 0.9927], ["S", 0.3366, 0.2867, 0.1169], ["W", 0.8368, 0.9536, 0.0547], ["S", 0.5039, 0.6204, 0.9926], ["S", 0.5035, 0.6204, 0.1168], ["W", 0.6694, 0.1195, 0.0549], ["S", 0.3366, 0.7869, 0.9926], ["S", 0.3365, 0.7868, 0.1166], ["W", 0.8372, 0.4536, 0.0553], ["S", 0.5034, 0.1202, 0.9927], ["S", 0.5029, 0.1195, 0.1169], ["W", 0.0033, 0.7871, 0.0546], ["S", 0.6692, 0.4534, 0.9937], ["S", 0.67, 0.4537, 0.117], ["W", 0.0032, 0.2861, 0.055], ["S", 0.6698, 0.9533, 0.9926], ["S", 0.6697, 0.9529, 0.1167], ["O", 0.5997, 0.5283, 0.3508], ["O", 0.1571, 0.1815, 0.5121], ["O", 0.5571, 0.2368, 0.4732], ["O", 0.4046, 0.3222, 0.551], ["O", 0.493, 0.9476, 0.3814], ["Ta", 0.3812, 0.0171, 0.7706], ["O", 0.8034, 0.3537, 0.2977], ["O", 0.682, 0.506, 0.5888], ["O", 0.1087, 0.4921, 0.7693], ["O", 0.8114, 0.4741, 0.681], ["Ta", 0.9334, 0.6329, 0.4983], ["Ta", 0.4739, 0.0985, 0.4123], ["O", 0.6105, 0.7379, 0.7316], ["O", 0.1842, 0.5656, 0.6713], ["O", 0.2359, 0.3249, 0.7504], ["Ta", 0.1233, 0.9571, 0.3815], ["O", 0.4027, 0.3992, 0.451], ["Ta", 0.1228, 0.2087, 0.3149], ["O", 0.5937, 0.6629, 0.4319], ["O", 0.6676, 0.2396, 0.3887], ["O", 0.804, 0.166, 0.8738], ["O", 0.1582, 0.4058, 0.5636], ["O", 0.9425, 0.7932, 0.5343], ["O", 0.1343, 0.0467, 0.3078], ["O", 0.698, 0.3306, 0.7902], ["O", 0.5104, 0.951, 0.5472], ["O", 0.9654, 0.6176, 0.7997], ["Ta", 0.5811, 0.3392, 0.5441], ["O", 0.1446, 0.802, 0.3739], ["Sm", 0.1701, 0.619, 0.4069], ["O", 0.5143, 0.009, 0.818], ["O", 0.8987, 0.0486, 0.5057], ["Ta", 0.0253, 0.1922, 0.4546], ["O", 0.2823, 0.7251, 0.5828], ["Ta", 0.3157, 0.2607, 0.69], ["O", 0.2949, 0.3559, 0.3435], ["O", 0.1032, 0.9574, 0.4572], ["Ta", 0.3288, 0.8325, 0.515], ["O", 0.0843, 0.1389, 0.395], ["O", 0.638, 0.1932, 0.6911], ["O", 0.4628, 0.6397, 0.6415], ["O", 0.363, 0.7196, 0.7725], ["O", 0.2544, 0.3743, 0.6529], ["Ta", 0.5494, 0.8193, 0.4094], ["O", 0.0365, 0.9952, 0.6055], ["Ta", 0.2819, 0.5597, 0.606], ["O", 0.1307, 0.7104, 0.4881], ["O", 0.3846, 0.634, 0.376], ["O", 0.3306, 0.1435, 0.6424], ["O", 0.7579, 0.1995, 0.5106], ["O", 0.6931, 0.5438, 0.7616], ["Ta", 0.1346, 0.3975, 0.716], ["O", 0.7602, 0.4485, 0.5026], ["O", 0.9288, 0.8628, 0.3658], ["O", 0.9015, 0.8407, 0.7517], ["O", 0.8934, 0.2324, 0.4273], ["Ta", 0.985, 0.3716, 0.284], ["O", 0.1626, 0.39, 0.4584], ["O", 0.9542, 0.2698, 0.6908], ["O", 0.3465, 0.9155, 0.7094], ["O", 0.408, 0.5722, 0.5442], ["Ta", 0.4356, 0.4936, 0.3869], ["Ta", 0.7535, 0.7031, 0.3825], ["O", 0.8392, 0.6733, 0.442], ["Ta", 0.7687, 0.12, 0.6762], ["Ta", 0.7329, 0.7375, 0.7831], ["O", 0.815, 0.4242, 0.8895], ["O", 0.1335, 0.0729, 0.7088], ["Sm", 0.1363, 0.7019, 0.7377], ["Ta", 0.7768, 0.3112, 0.452], ["Ta", 0.6963, 0.0336, 0.8225], ["O", 0.1256, 0.3098, 0.255], ["O", 0.8555, 0.6174, 0.3324], ["Ta", 0.0973, 0.9825, 0.5347], ["O", 0.2126, 0.9029, 0.7974], ["O", 0.684, 0.8326, 0.3596], ["O", 0.586, 0.934, 0.6667], ["O", 0.7468, 0.6477, 0.8503], ["O", 0.7816, 0.1277, 0.6033], ["O", 0.4242, 0.2025, 0.7501], ["O", 0.9537, 0.5842, 0.5734], ["Ta", 0.6388, 0.3578, 0.7219], ["O", 0.944, 0.4935, 0.4414], ["Ta", 0.2979, 0.3944, 0.5154], ["O", 0.5797, 0.2145, 0.5884], ["Ta", 0.8516, 0.6073, 0.6276], ["O", 0.0944, 0.5128, 0.3284], ["O", 0.2434, 0.9502, 0.5546], ["Ta", 0.9837, 0.9267, 0.6761], ["O", 0.0232, 0.7677, 0.669], ["Sm", 0.4251, 0.009, 0.626], ["Ta", 0.7211, 0.0149, 0.5363], ["Ta", 0.6386, 0.7934, 0.6522], ["O", 0.6863, 0.8583, 0.5805], ["O", 0.6504, 0.9316, 0.4657], ["O", 0.7866, 0.7381, 0.6481], ["O", 0.3762, 0.7402, 0.4635], ["O", 0.7647, 0.0936, 0.7579], ["O", 0.3344, 0.111, 0.3784], ["O", 0.8341, 0.9772, 0.6777], ["Ta", 0.795, 0.5132, 0.8269], ["O", 0.7017, 0.8673, 0.8294], ["O", 0.0031, 0.4528, 0.2158], ["O", 0.9477, 0.2055, 0.325], ["O", 0.3613, 0.9742, 0.4644], ["O", 0.514, 0.4013, 0.6865], ["H", 0.0711, 0.4549, 0.191], ["H", 0.8211, 0.5201, 0.3196], ["H", 0.9581, 0.6675, 0.3344], ["H", 0.7421, 0.2944, 0.3263], ["H", 0.8204, 0.2614, 0.8803], ["H", 0.3243, 0.6321, 0.792], ["H", 0.7766, 0.4218, 0.9241], ["H", 0.4453, 0.7291, 0.7533]]}, "definitions": "The barrier for holes is the channel's valence edge less the insulator's, and that for electrons is the insulator's conduction edge less the channel's. By our own rule, the glass's valence edge passes over one filled level for every 20 anions, which in oxides usually puts it 0.2 to 0.7 eV under the highest, and with nitrogen can put it further. Its conduction edge passes over up to as many empty levels that are spread over fewer than ten atoms.", "run_times": ["r²SCAN and HSE06 on the channel in our DFT code, 2 runs (3 to 12 atoms): 22 to 28 s each on 16 vCPUs (AMD EPYC, Intel Xeon).", "melt, quench and vibrations of the glass with PET-MAD, 6 runs (102 atoms): 1,715 to 2,418 s each on 4 vCPUs (AMD EPYC).", "r²SCAN relaxation of the glass in our DFT code, 6 runs (102 atoms): 250 to 516 s each on 16 vCPUs (AMD EPYC, Intel Xeon).", "levels of the glass in our DFT code, once with HSE06 and twice with dielectric-dependent PBE0, 6 runs (102 atoms): 305 to 469 s each on 16 vCPUs (AMD EPYC, Intel Xeon).", "melt and quench of the film with PET-MAD, 16 runs (114 atoms): 1,420 to 2,032 s each on 4 vCPUs (AMD EPYC).", "relaxation of the sheet on the film with PET-MAD and D3, 16 runs (150 atoms): 316 to 597 s each on 4 vCPUs (AMD EPYC).", "r²SCAN+rVV10 relaxation of the stack in our DFT code, 16 runs (150 atoms): 61 to 243 s each on 16 vCPUs (AMD EPYC, Intel Xeon)."]}